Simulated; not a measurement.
{"formula": "C17H11BCl2F2N2O2", "space_group": "P-1", "property": "refractive index and optical absorption", "method": {"name": "r²SCAN+rVV10 by independent particles, moved to HSE06's gap, without excitons, local fields, phonons or spin–orbit coupling", "program": "dft", "known_error": "In our tests on three crystals of molecules or rare-gas atoms the refractive index was 6 to 9% too high, partly because their relaxed cells are denser than the measured ones."}, "notes": ["Local fields, which are strong in a molecule or a molecular ion, would lower the index most along its bonds, and can halve the birefringence, though they hardly changed a carbonate's.", "The onsets rest on HSE06's gap, which is too narrow in such crystals, and leave out excitons, which lower a real edge and so take back much of that error, or reverse it. In our two tests, that gap lay 0.3 and 0.4 eV above the measured edge of absorption.", "Coordinates of k are in the reciprocal axes of the conventional cell."], "caution": "Some of these results are doubtful; see the notes after them.", "structure": {"cell": {"a": 7.743, "b": 10.236, "c": 10.166, "alpha": 95.57, "beta": 102.99, "gamma": 96.59}, "sites": [["C", "2i", 0.0033, 0.0112, 0.1774], ["C", "2i", 0.0174, 0.6373, 0.7463], ["C", "2i", 0.0313, 0.7672, 0.7145], ["C", "2i", 0.0578, 0.5572, 0.18], ["C", "2i", 0.0666, 0.4306, 0.7401], ["C", "2i", 0.0791, 0.14, 0.2371], ["C", "2i", 0.0876, 0.4265, 0.1752], ["C", "2i", 0.1085, 0.9248, 0.1318], ["C", "2i", 0.1455, 0.8075, 0.6324], ["C", "2i", 0.1724, 0.9286, 0.5794], ["C", "2i", 0.2625, 0.1802, 0.2504], ["C", "2i", 0.2868, 0.9145, 0.4941], ["C", "2i", 0.2907, 0.9647, 0.1451], ["C", "2i", 0.328, 0.7847, 0.4971], ["C", "2i", 0.3667, 0.0932, 0.2044], ["C", "2i", 0.409, 0.8735, 0.1026], ["C", "2i", 0.4233, 0.6546, 0.0131], ["H", "2i", 0.0473, 0.8265, 0.0832], ["H", "2i", 0.1176, 0.6354, 0.134], ["H", "2i", 0.1116, 0.0152, 0.6014], ["H", "2i", 0.139, 0.0197, 0.8374], ["H", "2i", 0.1759, 0.381, 0.1226], ["H", "2i", 0.3234, 0.2785, 0.2996], ["H", "2i", 0.3355, 0.9861, 0.4351], ["H", "2i", 0.3273, 0.5709, 0.9568], ["H", "2i", 0.5086, 0.1229, 0.2148], ["H", "2i", 0.4994, 0.3723, 0.8922], ["H", "2i", 0.5123, 0.6896, 0.951], ["B", "2i", 0.2607, 0.5761, 0.6164], ["O", "2i", 0.3173, 0.7549, 0.0435], ["O", "2i", 0.4302, 0.0998, 0.8797], ["N", "2i", 0.114, 0.5459, 0.6964], ["N", "2i", 0.245, 0.7197, 0.5796], ["Cl", "2i", 0.1569, 0.2917, 0.7046], ["Cl", "2i", 0.4663, 0.714, 0.4132], ["F", "2i", 0.2316, 0.4867, 0.5011], ["F", "2i", 0.4284, 0.5729, 0.7015]], "relaxed_in": "r²SCAN+rVV10", "starting_structure": "a measured one from the Crystallography Open Database"}, "values": {"refractive_index_at_long_wavelengths": 1.99, "electronic_permittivity": 3.94, "refractive_index_at_589_nm": 2.63, "refractive_index_at_589_nm_by_polarisation": {"at 50° from c": 1.64, "at 45° from a": 2.24, "at 44° from b": 3.6}, "birefringence_at_long_wavelengths": 0.635, "birefringence_at_589_nm": 1.967, "abbe_number": null, "onset_of_direct_absorption_at_1_per_μm_eV": 2.23, "onset_above_band_gap_eV": 0.02, "onset_of_direct_absorption_at_10_per_μm_eV": 2.25, "direct_absorption_at_589_nm_per_μm": 0, "efficiency_of_an_ideal_solar_cell_0.5_μm_thick_by_direct_absorption_percent": 10.7}, "ground_state": {"method": "r²SCAN+rVV10", "program": "dft", "energy_above_hull_meV_per_atom": 299, "magnetic_order": "none"}, "notes_on_the_results": {"notes": ["Every transition is moved up by 0.48 eV, which makes the least direct gap 2.23 eV, as in HSE06. The band gap in HSE06 is 2.21 eV, and without phonons nothing is absorbed between the two.", "The transition across r²SCAN+rVV10's least direct gap, at a point near k = (0.43, 0.08, −0.25), is weak: its Kane energy 2|p|²/m is 0.04 eV, as a mean over polarisations. The first transition at that point whose mean Kane energy is 1 eV or more lies 0.17 eV higher. But absorption is strong just above that gap, so the transition across the least direct gap doesn't describe the edge.", "Some polarisation reaches 1 per μm at 2.23 eV, but from 2.72 to 3.19 eV none does, and only at 3.30 eV do they all. The first polarisation lies at 45° from b and the last at 28° from c, 50° apart. In between, the strongest absorption falls back to 0.00 per μm, at 2.72 eV.", "Up to 9 eV, the mean ε₂, smoothed by 0.1 eV, has 6 peaks, of which the lowest in energy and the most prominent are 8.9 at 2.4 eV, 3.7 at 3.4 eV, 3.5 at 5.9 eV and 1.9 at 6.9 eV.", "The mean index doesn't rise from 656 nm to 486, where it is 2.32 and 0.13, so it has no Abbe number.", "Sunlight (AM1.5G) offers 10.4 mA/cm² above the band gap of 2.21 eV, of which a film 500 nm thick on a mirror, with no reflection at its front, absorbs 6.1. With only the radiative loss of a perfect absorber with that gap, a film's efficiency would be 10.7%.", "A weaker band lies below the main absorption, and the onset at 1 per μm may be either's.", "The remaining notes are on the crystal's structure and ground state.", "In our tests on crystals of molecules, so narrow a gap in r²SCAN+rVV10 was typically 25 to 40% narrower than HSE06's, which may itself be too narrow."]}, "run_times": {"this_property": ["HSE06 single point with band energies (74 atoms, 12 k-points, bands at 7 k-points): 35 s on 32 vCPUs (AMD EPYC).", "r²SCAN+rVV10 single point with independent-particle optics (74 atoms, 24 k-points, 12-point k-mesh for the optics, 316 bands, k·p interpolation between the k-points): 35 s on 16 vCPUs (AMD EPYC).", "r²SCAN+rVV10 single point with independent-particle optics (74 atoms, 24 k-points, 1 k-point for the optics, 97 empty bands): 26 s on 16 vCPUs (AMD EPYC).", "Together these used 35 vCPU-minutes."]}}